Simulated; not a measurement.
{"fragment": "OOH", "formula": "HO2", "covered_by": "dmpd*, 2 in the cell, or 1.3 a nm²", "abbreviations": {"dmpd": "2,4-dimethylpentadienyl, C7H11"}, "face": "Ru(0001)", "about": "Part of a network of reactions for the thermal atomic layer deposition of Ru on itself. The slab was cut from the crystal at rev-vdW-DF2's lattice (a = 2.711, c = 4.276 Å), and is 6.4 Å thick, with its lowest 50% of atoms held. In rev-vdW-DF2's tests of this slab with Cl, CO and an adatom, a finer k-mesh than the energies' moved an energy of adsorption by up to 0.01 eV (0.5%), a wider cell (where the site was the same) by 0.01 eV (0.6%), and more held layers by 0.07 eV (3.3%), where the percentages are of those energies' mean size.", "method": "Plane-wave PAW DFT in our DFT code. rev-vdW-DF2 made the structures and vibrations, from starts that learned potentials proposed, and r²SCAN+rVV10, optB88-vdW and RPBE are single points on those structures. optB88-vdW is close kin to rev-vdW-DF2, so their agreement shows little. RPBE has no dispersion, so it binds large fragments too weakly, to the slab and to each other. A star marks what is adsorbed. Energies are electronic, with no zero-point energy unless they say so. PET-MAD ran with D3 dispersion. The slab is Ru100, with its lowest 50 atoms held, in a cell of 1.59 nm² by 25 Å, with a dipole correction. Its k-mesh is 2×2 shifted for structures and 3×3 shifted for energies, which are extrapolated from a Gaussian smearing of 0.2 eV. Each energy had a search for lower electronic states. rev-vdW-DF2's also tested for a magnet, and the other methods have spin only where it found one. In a bond or a structure the slab's atoms are marked (s) and the layer's (l), and z is from the slab's highest atom under the layer alone. Atoms count as bonded within 1.22 times the sum of their covalent radii plus 0.1 Å, and hollows of different stacking aren't told apart. The layer's copies are spectators, and whatever the equation names is added to them. Every structure has that same count, which stay whole on the slab but are arranged anew, and its energy is taken against the layer alone, as its own search arranged it, which needn't be the lowest way. What is added can squeeze the spectators into the rest of a small cell, which can cost more than on a wide face at this coverage. Only a metal atom that is added, bare or in a complex, may bond to spectators, and not if one of its ligands is their like. Any other bond to one counts as another species, and so as another step. Whether such a layer would form, or last at a process's temperature, isn't tested here.", "the_layer_alone_in_rev-vdW-DF2": {"copies_by_their_bonds": {"C to 1 Ru (×3); C to 3 Ru (×2); H to 1 Ru": 2}}, "known_errors": ["Against 9 binding energies of H, O and small molecules on Ru, Rh and Ir, derived from measurements, the mean absolute error was 0.33 eV (29% of the mean size) in rev-vdW-DF2, 0.49 (43%) in r²SCAN+rVV10, 0.33 (29%) in optB88-vdW and 0.29 (25%) in RPBE. In rev-vdW-DF2, all of them were too strong. RPBE's error is mostly that of NH₃ and two alkanes, which it binds too weakly or not at all. In rev-vdW-DF2, 7 differences between them of over 0.2 eV (0.61 on average) were 25% off, and 100% had the right sign. So rev-vdW-DF2 missed our pass mark (0.2 eV and 25%, with differences under 50% off and 85% right in sign). Trends between faces are barely tested. No measured case had a halogen, a precursor or a large ligand, or was on Mo or a compound.", "That check is of clean faces. Among spectators only two values were checked, water's binding among O on Ru and CO's barrier to burning among O on Rh (with 0.44 of a layer, against the measured 0.5), and the mean absolute error was 0.18 eV (20% of the mean size) in rev-vdW-DF2, 0.33 (37%) in r²SCAN+rVV10, 0.18 (21%) in optB88-vdW and 0.27 (30%) in RPBE. These are too few for a pass.", "A lower arrangement may exist. A fragment that is no step's reactant has seldom had such a start.", "Of 161 random states and tops on covered faces, a search twice as long from another seed found one lower by over 0.1 eV for 29 (18%), by 1.12 eV at most, and only a higher one for 25. It found one for 1 of the 2 that had none.", "In 14 random cases with no spin in the narrower cells, VASP's r²SCAN+rVV10 gave the saddles' heights over their two ends within 0.008 eV of this program's on average (1.0% of their mean size), and 0.04 eV at worst."], "search": "The learned potential PET-MAD relaxed 69 starts, and then 32 changes to the lowest. Some were set aside, as it broke up (50 starts); a spectator broke up (15 starts). Another learned potential relaxed the lowest again. DFT relaxed 4 of the proposed structures.", "outcome": "No minimum was found in which it and the layer both stay whole, with no bond between them that would count as another species. In rev-vdW-DF2 the lowest of the starts that broke gave OH* + O*.", "run_times": ["a search for a fragment's layers with the learned potential PET-MAD (244 atoms): 5,777 s on 16 vCPUs (AMD EPYC).", "anneals by molecular dynamics, and relaxations with a learned potential, and not DFT (136 atoms): 109 s on one shared H100.", "relaxations with a learned potential, and not DFT, 2 runs (136 to 139 atoms): 1 to 5 s each on one shared H100.", "rev-vdW-DF2 relaxation of a slab in our DFT code, 8 runs (136 to 139 atoms): 282 to 2,190 s each on 16 vCPUs (AMD EPYC, Intel Xeon).", "rev-vdW-DF2 single point on a slab in our DFT code, with a search for lower electronic states, 3 runs (136 atoms): 92 to 1,024 s each on 16 vCPUs (AMD EPYC).", "a search for a fragment's poses with the learned potential PET-MAD (103 atoms): 250 s on 16 vCPUs (Intel Xeon).", "a search for a fragment's poses among spectators with the learned potential PET-MAD (139 atoms): 969 s on 16 vCPUs (AMD EPYC).", "r²SCAN+rVV10 single point on a slab in our DFT code, with a search for lower electronic states (136 atoms): 489 s on 16 vCPUs (AMD EPYC).", "optB88-vdW single point on a slab in our DFT code, with a search for lower electronic states (136 atoms): 145 s on 16 vCPUs (AMD EPYC).", "RPBE single point on a slab in our DFT code, with a search for lower electronic states (136 atoms): 117 s on 16 vCPUs (AMD EPYC)."]}